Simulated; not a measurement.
{"formula": "CuInTiS3", "space_group": "Cmcm", "property": "optical response and colour of a metal", "method": {"name": "r²SCAN", "program": "dft", "known_error": "In our tests on 21 metals, its reflectance near 633 nm missed the measured one by 4 percentage points in the median, but by 19 to 28 in copper, TiN and AuAl₂, and in an earlier test by 38 in VN."}, "notes": ["The spectrum is that of independent particles, without local fields or spin–orbit coupling. The free electrons' damping isn't calculated, but taken as 0.1 eV. The transitions between bands are smeared by 0.1 eV, and their lifetimes, which would smooth peaks and dips, are left out.", "A reflectance is a flat surface's at normal incidence, and the colour is that of its mirror reflection in daylight. They and ε are means over polarisations. The film is free-standing and has that mean ε, and the sunlight is AM1.5G. The sphere is far smaller than the wavelength, and a value for a range is a mean over photon energy.", "The remaining notes are on the crystal's structure and ground state.", "r²SCAN puts Cu's and Ag's filled d levels too high, so such a compound's gap is typically 0.6 to 1.1 eV too narrow, and can close."], "caution": "Some of these results are doubtful; see the notes after them.", "structure": {"cell": {"a": 3.555, "b": 13.75, "c": 9.448}, "sites": [["Cu", "4c", 0, 0.4586, 0.25], ["In", "4c", 0, 0.7379, 0.25], ["Ti", "4a", 0, 0, 0], ["S", "4c", 0, 0.0622, 0.25], ["S", "8f", 0, 0.378, 0.0442]], "relaxed_in": "r²SCAN", "starting_structure": "a calculated one from the Open Quantum Materials Database"}, "values": {"unscreened_plasma_energy_of_free_electrons_eV": null, "polarisation_of_plasmon_and_onset": "none, as they are those of the mean ε", "lowest_plasmon_eV": null, "interband_onset_eV": null, "reflectance_percent": {"450 nm": 35, "550 nm": 43, "633 nm": 47, "650 nm": 47}, "permittivity_at_633_nm": {"ε1": 4.9, "ε2": 17}, "interband_ε2": {"0.5 eV": 7.4, "0.75 eV": 13, "1 eV": 12, "1.25 eV": 13, "1.5 eV": 16, "2 eV": 16, "3 eV": 8.2, "5 eV": 8.4}, "colour_CIELAB": {"L*": 71, "a*": 2, "b*": 10, "C*": 10}, "sunlight_absorbed_by_an_opaque_piece_percent": 58, "daylight_through_a_10_nm_film_percent": 38, "width_of_hyperbolic_range_eV": 0.0, "absorption_of_a_small_sphere_in_water_um2_per_um3": {"400 to 700 nm": 15, "700 to 1350 nm": 3.9}, "mean_interband_ε2_from_800_to_2500_nm": 12}, "ground_state": {"method": "r²SCAN", "program": "dft", "energy_above_hull_meV_per_atom": 95, "magnetic_order": "none"}, "notes_on_the_results": {"notes": ["In this method it is a semimetal, whose few free carriers depend on how the Fermi level is smeared. Their plasma energy comes out about 0.3 eV (0.2 along a, 0.2 along b and 0.3 along c), which is too rough to count as a value, and the plasmon gets none either.", "Up to 8 eV, the mean ε₂ of the transitions between bands has local peaks of 17 at 1.8 eV and 5.2 at 7.5 eV. It is already over 1 at 0.3 eV, the lowest energy that is looked at, so no onset is given.", "At 633 nm, by axis, ε is 8.5 + 14i along a, 9.4 + 11i along b and −3.2 + 26i along c. Depending on the polarisation, it reflects 42% along a, 39% along b and 60% along c, a contrast of 21 points.", "The absorption of a small sphere of it in water has no strong, clear peak between 0.5 and 5 eV, but rises to 42 μm² per μm³ by 5 eV. The sphere's plasmon needs ε₁ near −3.5 and a small ε₂.", "From 1.91 eV to 2.46 eV, ε₁ is negative for one polarisation and positive for another, and that is the widest of several such stretches. But to count as hyperbolic it has to be larger in size than ε₂ in both, and no such range is 0.05 eV wide. Within that stretch it comes nearest at 2.20 eV, where ε is 6.8 + 11i along a, 8.6 + 8.7i along b and −6.6 + 11i along c."]}, "run_times": {"this_property": ["r²SCAN single point with independent-particle optics (12 atoms, 288 k-points, 144-point k-mesh for the optics, 140 bands, k·p interpolation between the k-points): 2.0 min on 4 vCPUs (AMD EPYC)."]}}